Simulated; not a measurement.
{"formula": "SrCu2In3", "space_group": "P6/mmm", "property": "electric field gradients and quadrupole couplings", "method": {"name": "r²SCAN", "program": "dft", "known_error": "In our tests on 74 crystals, 83 quadrupole couplings of various elements lay typically 10% from the measured ones, and within 25% four times in five, though small ones can be far off."}, "notes": ["The gradients are for atoms at rest. Vzz is the tensor's principal value of largest size. A coupling is the size of eQVzz/h, for the isotope's tabulated quadrupole moment Q (Stone, IAEA, INDC(NDS)-0833, 2021).", "Spin–orbit coupling is left out, which can move the gradients at and beside In. In our tests it moved some heavy elements' by next to nothing, and Bi's in Bi₂Se₃ by over half."], "caution": "Some of these results are doubtful; see the notes after them.", "values": {"sites": {"Sr": {"Vzz_1e21_V_per_m2": 2.87, "asymmetry": 0.0, "isotope": "87Sr", "quadrupole_coupling_size_MHz": 21.2, "highest_NQR_line_MHz": 3.53}, "Cu": {"Vzz_1e21_V_per_m2": -0.51, "asymmetry": 0.0, "Vzz_axis": "along c", "isotope": "63Cu", "quadrupole_coupling_size_MHz": 2.71, "highest_NQR_line_MHz": 1.36}, "In": {"Vzz_1e21_V_per_m2": -7.61, "asymmetry": 0.14, "isotope": "115In", "quadrupole_coupling_size_MHz": 142, "highest_NQR_line_MHz": 23.6}}}, "structure": {"cell": {"a": 5.977, "c": 4.265}, "sites": [["Sr", "1a", 0, 0, 0], ["Cu", "2c", "1/3", "2/3", 0], ["In", "3g", 0.5, 0, 0.5]], "relaxed_in": "r²SCAN", "starting_structure": "a calculated one from the Alexandria database"}, "ground_state": {"method": "r²SCAN", "program": "dft", "energy_above_hull_meV_per_atom": 95, "magnetic_order": "none"}, "notes_on_the_results": {"notes": ["At Cu, a coarser mesh of k-points changes the gradient by 15%.", "By Löwdin's projections, Cu's d orbitals hold 9.77 electrons, and dxy + dx²−y² − (dxz + dyz)/2 − dz² is +0.05, with z along the axis of Vzz. These counts move charge from anions to cations, so they compare only between sites with like neighbours, and to about 0.03 electron. A positive imbalance makes Vzz more positive, but uneven p orbitals, which aren't counted, often outweigh it.", "At Sr and In, a coarser mesh of k-points may change the gradient by up to a quarter, or by 0.04 × 10²¹ V/m² where it is small."]}, "run_times": {"this_property": ["r²SCAN single point with electric field gradients (6 atoms, 3,724 k-points): 6 s on 16 vCPUs (AMD EPYC).", "r²SCAN single point with electric field gradients (6 atoms, 1,815 k-points): 12 s on 4 vCPUs (AMD EPYC).", "r²SCAN single point (6 atoms, 768 k-points): 18 s on 4 vCPUs (Intel Xeon).", "Together these used 3.6 vCPU-minutes."]}}